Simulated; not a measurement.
{"step": "Al(Me-amd)Cl2* → AlCl2* + Me-amd*", "abbreviations": {"Me-amd": "N,N'-dimethylacetamidinate, C4H9N2"}, "face": "NiAl(110)", "about": "Part of a network of reactions for the thermal atomic layer deposition of NiAl on itself. The slab was cut from the crystal at rev-vdW-DF2's lattice (a = 2.881 Å), and is 6.2 Å thick, with its lowest 50% of atoms held and Al and Ni outermost. In rev-vdW-DF2 it had the lowest surface energy of 8 endings of 5 low-index faces that aren't polar, each in its smallest cell, at chemical potentials midway between those of the film's equilibria with its two neighbouring solids. In rev-vdW-DF2's tests of this slab with Cl, CO and an adatom, a finer k-mesh than the energies' moved an energy of adsorption by up to 0.02 eV (1.2%), a wider cell (where the site was the same) by 0.01 eV (1.1%), and more held layers by 0.04 eV (2.9%), where the percentages are of those energies' mean size.", "method": "Plane-wave PAW DFT in our DFT code. rev-vdW-DF2 made the structures and vibrations, from starts that learned potentials proposed, and r²SCAN+rVV10, optB88-vdW and RPBE are single points on those structures. optB88-vdW is close kin to rev-vdW-DF2, so their agreement shows little, and RPBE has no dispersion, so it binds large fragments too weakly. A star marks what is adsorbed. Each fragment is alone in its cell on a clean face, where a film that grows is crowded and rough. Energies are electronic, with no zero-point energy unless they say so. The slab is Al32Ni32, with its lowest 32 atoms held, in a cell of 0.94 nm² by 25 Å, with a dipole correction. Its k-mesh is 2×2 shifted for structures and 3×3 for energies, which are extrapolated from a Gaussian smearing of 0.2 eV. Each energy had a search for lower electronic states. rev-vdW-DF2's also tested for a magnet, and the other methods have spin only where it found one. Wavenumbers are with the slab held still, so by the reduced mass the stretch of a bond to one of its atoms is too low, by up to about half where that atom is much the lighter. Reactants and products are each at their lowest found, and apart, from runs that aren't among those timed here. Free molecules and solids were relaxed in rev-vdW-DF2 too, in cells and meshes of their own, and each method has one cutoff for them and the slab. Atoms count as bonded within 1.22 times the sum of their covalent radii plus 0.1 Å, and hollows of different stacking aren't told apart.", "search": "The learned potential PET-MAD began 32 scans, and refined the lowest, which it also tried at 24 other places. Another learned potential climbed from 32 copies of the lowest tops. DFT tried 4 of the lowest paths, and a lower one may exist. Moves between sites and conformers are taken to be faster than the step. One calculator jumped between all these structures, which is the likely cause of any warning on its trajectory's energy.", "known_errors": ["Against 15 barriers of small molecules on Ru, Rh, Ir and NiAl, derived from measurements (three are those of functionals that match molecular beams, one of them RPBE), the mean absolute error was 0.41 eV (46% of the mean size) in rev-vdW-DF2, 0.50 (55%) in r²SCAN+rVV10, 0.35 (39%) in optB88-vdW and 0.16 (18%) in RPBE. On average rev-vdW-DF2 put the 7 from the gas 0.56 eV (77%) too low, the 5 splittings on the surface 0.29 eV (31%) too low and the 3 recombinations 0.28 eV (22%) too high. In rev-vdW-DF2, 29 differences between them of over 0.2 eV (0.87 on average) were 58% off, and 86% had the right sign. So rev-vdW-DF2 missed our pass mark (0.2 eV and 25%, with differences under 50% off and 85% right in sign). RPBE met it. Trends between faces are barely tested. No measured case had a halogen, a precursor or a large ligand, or was on Mo or a silicide.", "In all 26 whole reactions that were checked against tabulated enthalpies (of metal halides, carbonyls and RuO₄), all four methods put the way from the gaseous precursor to the film too far uphill, by a mean 1.6 to 1.9 eV a molecule (47% to 57% of the mean size). Their spread doesn't show this error, and how it's shared among the steps is unknown.", "A random 162 steps were searched again on PET-MAD alone, about three times as hard and from another seed. In rev-vdW-DF2 its top was over 0.1 eV lower (about 14% of a typical barrier) in 24, and that much higher in 11. Only 10 of the lower ones were converged saddles that lead to the products, and those were at most 0.5 eV lower.", "As a test of the program alone, VASP made r²SCAN+rVV10 single points on the same structures for 1099 steps of smaller fragments without spin. Its barriers differed from our DFT code's by a mean 0.004 eV (0.6% of their mean size), and by at most 0.03."], "outcome": "The top is a saddle that was converged on DFT's forces, with a negative curvature along its mode. DFT relaxations from its two sides gave the structures before and after it. Those could stop at 0.05 eV/Å, so either may be a shelf and no true minimum.", "top_above_the_reactants_eV": {"rev-vdW-DF2": 0.37, "r²SCAN+rVV10": 0.28, "optB88-vdW": 0.42, "RPBE": 0.54, "range": "0.26 eV, 65% of their mean size (0.14 eV without RPBE)"}, "top_above_the_free_molecule_eV": {"rev-vdW-DF2": -1.18, "r²SCAN+rVV10": -1.37, "optB88-vdW": -1.24, "RPBE": 0.66, "range": "2.03 eV, 182% of their mean size (0.19 eV without RPBE)", "signs": "differ, but only by RPBE's"}, "reaction_energy_eV": {"rev-vdW-DF2": 0.39, "r²SCAN+rVV10": 0.35, "optB88-vdW": 0.44, "RPBE": 0.18, "range": "0.26 eV, 76% of their mean size (0.09 eV without RPBE)", "signs": "agree"}, "rates": {"about": "By transition-state theory, at kT/h over the highest in free energy of the top and the two sides, with no tunnelling, diffusion or count of equivalent paths. Where two fragments meet, a constant is per site, and is to be multiplied by both coverages. The adsorbate's atoms vibrate harmonically on a rigid slab, with imaginary modes and those under 50 cm⁻¹ raised to that, which understates the entropy of what is loosely bound.", "°C": [200, 300, 400], "forward": {"rev-vdW-DF2_zero_point_change_to_the_top_eV": -0.01, "rev-vdW-DF2_prefactor_over_the_top_at_300_°C_per_s": "1.0e+12", "log10_rate_constant_per_s": {"rev-vdW-DF2": [8.2, 8.9, 9.4], "r²SCAN+rVV10": [9.2, 9.6, 10.0], "optB88-vdW": [7.7, 8.4, 9.0], "RPBE": [6.4, 7.4, 8.1], "range": [2.8, 2.2, 1.9], "range_without_RPBE": [1.5, 1.2, 1.0]}}, "backward": {"rev-vdW-DF2_zero_point_change_to_the_top_eV": 0.0, "rev-vdW-DF2_prefactor_over_the_top_at_300_°C_per_s": "2.6e+11", "log10_rate_constant_per_s": {"rev-vdW-DF2": [11.5, 11.5, 11.5], "r²SCAN+rVV10": [12.1, 12.0, 11.9], "optB88-vdW": [11.6, 11.5, 11.5], "RPBE": [7.6, 8.3, 8.7], "range": [4.5, 3.7, 3.2], "range_without_RPBE": [0.6, 0.5, 0.4]}}, "from_the_gas": {"about": "Of an ideal gas that is trapped at every collision, and then either leaves or takes this step, on 15 sites a nm².", "collisions_per_site_and_s_at_10_Pa": [6000.0, 5400.0, 5000.0], "log10_chance_per_collision": {"rev-vdW-DF2": [0.0, 0.0, 0.0], "r²SCAN+rVV10": [0.0, 0.0, 0.0], "optB88-vdW": [0.0, 0.0, 0.0], "RPBE": [-14.9, -13.5, -12.5], "range": [14.9, 13.5, 12.5], "range_without_RPBE": [0.0, 0.0, 0.0]}}}, "in_rev-vdW-DF2": {"apart": {"Al(Me-amd)Cl2*": "Al to 3 Al and 1 Ni; N to 1 Al; Cl to 1 Al (×2)", "AlCl2*": "Al to 2 Al and 2 Ni; Cl to 1 Al", "Me-amd*": "N to 1 Al (×2)"}, "along_the_path": {"before": {"eV_against_the_top_on_the_structures_mesh": -0.14, "parting_Al1–N6_Å": 2.09, "bonded": "Al to 2 Al and 1 Ni; N to 1 Al; N to 1 Ni"}, "top": {"eV_against_the_top_on_the_structures_mesh": 0.0, "parting_Al1–N6_Å": 2.85, "bonded": "Al to 1 Ni; N to 1 Al; N to 1 Al and 1 Ni"}, "after": {"eV_against_the_top_on_the_structures_mesh": 0.0, "parting_Al1–N6_Å": 3.09, "bonded": "Al to 1 Al and 1 Ni; N to 1 Al; N to 1 Al and 1 Ni"}}, "at_the_top": {"bonds_to_the_slab_Å": {"Al1–Ni(s)": [2.26], "N6–Al(s)": [1.98], "N12–Al(s)": [2.11], "N12–Ni(s)": [2.23]}, "own_bonds_Å": {"C2–N6": 1.47, "N6–C7": 1.33, "C7–C8": 1.5, "C7–N12": 1.36, "N12–C13": 1.48, "Al1–Cl17": 2.16, "Al1–Cl18": 2.17}, "bader_charge_e": -0.46, "bader_charges_e": {"Al1": 2.01, "C2": 0.3, "N6": -1.38, "C7": 0.97, "C8": 0.01, "N12": -1.27, "C13": 0.29, "Cl17": -0.82, "Cl18": -0.82}, "work_function_eV": {"clean": 4.89, "with_it": 4.31}, "d_band_centre_of_the_bonded_atoms_when_clean_eV": -1.53, "largest_move_of_a_slab_atom_Å": 0.15, "wavenumbers_cm-1": "21i 27 53 59 88 95 100 108 118 150 151 210 212 221 235 257 277 338 372 435 456 467 519 557 600 802 934 1001 1011 1079 1084 1095 1114 1128 1323 1354 1369 1393 1402 1413 1424 1428 1443 1451 1494 2853 2909 2942 2949 2973 2990 3015 3016 3088", "structure_Å": "Al1 0.00 0.00 2.09; C2 -3.26 1.09 2.83; H3 -4.33 1.07 3.05; H4 -2.67 1.21 3.75; H5 -3.07 1.98 2.20; N6 -2.85 -0.11 2.07; C7 -3.05 -1.31 2.61; C8 -3.39 -1.46 4.06; H9 -2.68 -2.14 4.55; H10 -4.39 -1.91 4.16; H11 -3.37 -0.51 4.59; N12 -2.97 -2.41 1.80; C13 -2.95 -3.69 2.54; H14 -2.02 -3.79 3.12; H15 -2.99 -4.52 1.82; H16 -3.82 -3.80 3.20; Cl17 0.06 1.73 3.38; Cl18 0.24 -1.73 3.37; Ni(s) 0.00 0.00 -0.17; Al(s) -2.53 0.05 0.12; Al(s) -4.22 -2.41 0.10; Ni(s) -1.72 -2.38 -0.05"}}, "notes": ["In RPBE the reactant lies above the free molecule at this structure, so that method's rates here mean little.", "No barrier was sought between the gas and its adsorbed state.", "In r²SCAN+rVV10 the top lies below the reactants or the products, so the barrier is only the rise to the higher of those."], "run_times": ["a search for a fragment's poses with the learned potential PET-MAD (82 atoms): 954 s on 16 vCPUs (AMD EPYC).", "a search for a step's saddles with the learned potential PET-MAD (82 atoms): 1,529 s on 16 vCPUs (AMD EPYC).", "rev-vdW-DF2 search for a saddle and its ends in our DFT code, with the learned potential PET-MAD choosing the steps, 2 runs (82 atoms): 333 to 754 s each on 16 vCPUs (AMD EPYC).", "rev-vdW-DF2 relaxation of a slab in our DFT code (64 atoms): 23 s on 16 vCPUs (AMD EPYC).", "rev-vdW-DF2 single point on a slab in our DFT code, with a search for lower electronic states, 3 runs (64 to 82 atoms): 12 to 253 s each on 16 vCPUs (AMD EPYC).", "r²SCAN+rVV10 single point on a slab in our DFT code, with a search for lower electronic states, 2 runs (64 to 82 atoms): 68 to 154 s each on 16 vCPUs (AMD EPYC).", "optB88-vdW single point on a slab in our DFT code, with a search for lower electronic states, 2 runs (64 to 82 atoms): 25 to 68 s each on 16 vCPUs (AMD EPYC).", "RPBE single point on a slab in our DFT code, with a search for lower electronic states, 2 runs (64 to 82 atoms): 17 to 37 s each on 16 vCPUs (AMD EPYC).", "searches for saddles and their ends with a learned potential, and not DFT (82 atoms): 25 s on one shared H100.", "rev-vdW-DF2 force constants of an adsorbate by finite differences in our DFT code, 3 runs (82 atoms): 454 to 488 s each on 16 vCPUs (AMD EPYC)."]}